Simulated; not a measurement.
{"formula": "LiTlFeCl5", "space_group": "C2/c", "property": "refractive index and optical absorption", "method": {"name": "r²SCAN+U+rVV10 by independent particles, moved to HSE06's gap, without excitons, local fields, phonons or spin–orbit coupling", "program": "dft", "known_error": "We have no test on magnets, and in our tests on 54 other crystals with direct gaps over 1.2 eV, it missed the refractive index measured below the gap by 3% on average."}, "notes": ["In a magnet one shift for all transitions is crude, and those within an ion's own shell, which colour many such crystals, are missing. If p, d or f levels of Tl form a band edge, spin–orbit coupling mixes them, which can brighten a weak or forbidden transition, though not one that parity forbids.", "The onsets share the error of HSE06's gap. In our tests on 44 magnetic insulators of 3d metals, HSE06 missed the measured gap, mostly an edge of absorption, by 0.7 eV on average, and was usually too wide.", "The remaining notes are on the crystal's structure and ground state.", "In our tests on five chlorides and bromides, the gap in r²SCAN with a U was up to 1.5 eV too narrow.", "r²SCAN+U+rVV10 can choose the wrong magnetic order, or give one to a crystal that really has none."], "structure": {"cell": {"a": 8.917, "b": 11.572, "c": 8.653, "beta": 110.11}, "sites": [["Li", "4a", 0, 0, 0], ["Tl", "4e", 0, 0.3213, 0.25], ["Fe", "4e", 0, 0.6775, 0.25], ["Cl", "4e", 0, 0.0674, 0.25], ["Cl", "8f", 0.1226, 0.2107, 0.6227], ["Cl", "8f", 0.1721, 0.4274, 0.9437]], "relaxed_in": "r²SCAN+U+rVV10 (U = 2.5 eV on Fe)", "starting_structure": "a calculated one from the Alexandria database"}, "values": {"refractive_index_at_long_wavelengths": 1.89, "electronic_permittivity": 3.57, "refractive_index_at_589_nm": 1.99, "refractive_index_at_589_nm_by_polarisation": {"at 26° from a": 1.96, "at 46° from c": 1.99, "along b": 2.01}, "birefringence_at_long_wavelengths": 0.039, "birefringence_at_589_nm": 0.05, "abbe_number": null, "onset_of_direct_absorption_at_1_per_μm_eV": 2.72, "onset_above_band_gap_eV": 0.03, "onset_of_direct_absorption_at_10_per_μm_eV": 2.91, "direct_absorption_at_589_nm_per_μm": 0, "efficiency_of_an_ideal_solar_cell_0.5_μm_thick_by_direct_absorption_percent": 8.3}, "ground_state": {"method": "r²SCAN+U+rVV10", "program": "dft", "energy_above_hull_meV_per_atom": 44, "magnetic_order": "antiferromagnetic"}, "notes_on_the_results": {"notes": ["Every transition is moved up by 0.69 eV, which makes the least direct gap 2.70 eV, as in HSE06. That is also its band gap, to within 0.02 eV.", "The transition across r²SCAN+U+rVV10's least direct gap is forbidden or nearly so: its Kane energy 2|p|²/m is under 0.01 eV. No transition at that point up to 3.0 eV higher has a mean Kane energy of 1 eV.", "The polarisations' onsets lie close together: their spread, from where one reaches 1 per μm to where all do, is 0.06 eV.", "Up to 10 eV, the mean ε₂, smoothed by 0.1 eV, has peaks of 1.3 at 2.9 eV, 2.5 at 4.2 eV, 1.8 at 5.9 eV and 5.7 at 7.1 eV.", "The mean index rises by 0.1347 from 656 to 486 nm, for an Abbe number of 7.4, which doesn't count, since the crystal absorbs at or near those wavelengths.", "Sunlight (AM1.5G) offers 4.1 mA/cm² above the band gap of 2.69 eV, of which a film 500 nm thick on a mirror, with no reflection at its front, absorbs 3.8. With only the radiative loss of a perfect absorber with that gap, a film's efficiency would be 8.3%."]}, "run_times": {"this_property": ["HSE06 single point with band energies (32 atoms, 12 k-points, bands at 7 k-points, spin-polarised): 2.0 min on 32 vCPUs (Intel Xeon).", "r²SCAN+U+rVV10 single point with independent-particle optics (32 atoms, 64 k-points, 32-point k-mesh for the optics, 305 bands, k·p interpolation between the k-points, spin-polarised): 4.7 min on 16 vCPUs (Intel Xeon).", "r²SCAN+U+rVV10 single point with independent-particle optics (32 atoms, 64 k-points, 1 k-point for the optics, 77 empty bands, spin-polarised): 3.0 min on 16 vCPUs (Intel Xeon).", "Together these used 3.1 vCPU-hours."]}}